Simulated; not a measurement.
{"material": "amorphous SiO₂/largely crystalline HfO₂ with an oxide layer of 75% Sr and 25% Ga", "family": "dipole layers between amorphous silica and largely crystalline hafnia", "design": {"dopant": "Sr", "codopant": "Ga", "share": 25}, "added_cations_1e14_per_cm2": {"Ga": 1.81, "Sr": 5.44}, "method": "Learned potentials made this structure. NEP89 quenched the two films, and PET-MAD relaxed them, and then, with every mass set to 25 u, melted the middle of the stack at 5000 K, held it at 3200 K for 4.5 ps, cooled it to 1400 K in 9 ps and then to 100 K, and relaxed it. r²SCAN at 500 eV (PAW, Γ point, dipole correction) then relaxed it for up to 12 steps, towards 0.12 eV/Å. Atoms tagged 0 stayed where the potentials put them, and those tagged 2 moved as one body. The undoped stacks' and crystalline oxides' values were calculated beforehand in the DFT code, with the same PAW files. A threshold shift is the vacuum step of a blank, which is the same stack with a layer of HfO₂, less this stack's.", "check_against_measurements": "This method missed its check: for six elements, differences between mean shifts were 0.32 V off, where 0.25 was allowed and predicting no change gives 0.44. That supports a large change's direction, and not its size. The other quantities are unchecked. No measured shift was compared for Ga. Measured with Sr alone, in other stacks: the most negative of five caps of unknown dose (Kirsch et al., Applied Physics Letters, 2008), whose shifts were 0.25 to 0.6 V in size (Sivasubramani et al., VLSI Symposium 2007).", "limits": "There is no silicon channel, gate metal or fixed charge, and the layer was put at the interface by hand. The potentials have no explicit long-range electrostatics. PET-MAD's energies favour large dipoles more than r²SCAN's do, so it probably exaggerates differences between layers. The slab's free faces can set its gap. The melt's height is fixed by an assumed volume for each oxide, which the added thickness mostly repeats.", "note": "This is one small glass. Its step scatters from glass to glass by 0.6 to 1.2 V, depending on the layer, so only the mean of many is a prediction. A state's shares are as the DFT code divides it among the atoms, and another division would give other shares.", "zero_of_the_shifts": "The blank only adds HfO₂ to HfO₂, which should shift nothing, yet its vacuum step lies 0.26 ± 0.05 V from that of the stack with no layer, for an unknown cause. So the zero of these shifts is unsure by about that much, and those from the blank were mostly more negative than the measured ones.", "threshold_shift_of_all_cells_V": {"mean": -0.777, "standard_error": 0.074, "cells": 128, "mean_from_the_stack_with_no_layer": -0.512}, "r2SCAN": {"vacuum_step_hafnia_less_silica_eV": -0.486, "slab_gap_eV": 3.191, "highest_filled_state_shares": {"O": 0.94, "Si": 0.04, "Hf": 0.0, "Ga": 0.0, "Sr": 0.02}, "lowest_empty_state_shares": {"O": 0.49, "Si": 0.01, "Hf": 0.42, "Ga": 0.01, "Sr": 0.08}, "threshold_shift_V": -0.929, "largest_force_left_eV_per_angstrom": 0.178, "dopants": {"Ga": {"effective_coordination_number": 3.95, "oxygen_bond_angstrom": 1.842, "share_of_its_oxygens_on_Si": 0.43, "share_of_its_oxygens_on_Hf": 0.57}, "Sr": {"effective_coordination_number": 4.83, "oxygen_bond_angstrom": 2.521, "share_of_its_oxygens_on_Si": 0.56, "share_of_its_oxygens_on_Hf": 0.56}}, "Si_O_Si_bridges": 41, "oxygens_on_one_Si": 14, "O_O_bonds": 0}, "structure_from_the_learned_potentials": {"cell_angstrom": [10.5, 10.5, 29.0], "elements": "O O O O O Si Si O Si Si Si O Si Si O O O Si O Si Si O O Si Si Si O O O O O Si O O O O O O O O Si O O O Si O O O O O O O O Si O O O Si Si O Si Si Si O Si O Si O O O O O Hf O O O Hf O Hf O O O O O O O Hf O O O Hf Hf O O O O Hf O O O O O O Hf Hf O Hf O Hf O O Hf O O Hf Hf O O Hf O Hf O Hf O Hf O Hf O O Hf O Hf O O Hf O O O O O O O Hf Hf O O Ga Sr O O Sr Sr O O O Sr Ga Sr Sr O O", "tags": "10101100000011110010110100110001001100111010000101011100101101001011011021122222121211221221222121211111111222211122211221121112221212122121121111111111111111111", "positions_angstrom": [[2.352, 6.865, 12.443], [6.463, 9.793, 5.291], [8.873, 7.274, 15.324], [7.145, 3.904, 5.672], [8.604, 6.293, 12.246], [9.311, 0.806, 9.016], [5.062, 9.721, 6.129], [4.737, 3.018, 6.215], [2.286, 0.317, 6.208], [1.471, 7.931, 7.477], [6.609, 5.971, 8.564], [3.157, 4.156, 7.945], [3.34, 6.498, 11.191], [2.411, 7.935, 13.681], [1.099, 8.202, 9.096], [4.398, 5.445, 11.818], [5.326, 6.929, 8.19], [5.747, 4.28, 6.406], [4.102, 7.819, 10.647], [3.699, 2.698, 7.405], [10.379, 8.465, 10.159], [5.157, 3.072, 12.688], [3.79, 0.089, 5.572], [4.252, 4.322, 12.984], [8.681, 3.822, 6.24], [6.807, 9.943, 8.558], [9.822, 10.039, 9.902], [4.564, 10.282, 11.586], [4.597, 8.189, 6.019], [6.177, 4.528, 7.957], [0.676, 4.201, 8.584], [1.924, 2.82, 11.955], [8.748, 3.639, 7.859], [8.982, 10.395, 5.352], [10.382, 5.431, 14.492], [6.958, 5.981, 10.131], [1.889, 9.407, 6.92], [8.011, 6.479, 7.843], [9.729, 2.175, 9.792], [7.655, 0.777, 9.044], [2.177, 4.369, 9.228], [4.516, 2.015, 8.624], [2.669, 3.794, 13.015], [9.978, 0.842, 7.568], [9.97, 1.032, 5.952], [5.452, 10.163, 7.668], [8.366, 7.775, 5.529], [2.238, 3.25, 10.424], [2.732, 6.909, 7.225], [2.407, 1.267, 12.08], [0.962, 0.732, 5.344], [8.803, 0.901, 15.387], [4.115, 0.541, 14.109], [3.416, 0.162, 12.737], [9.45, 2.54, 5.593], [2.49, 1.681, 7.082], [9.237, 7.347, 9.902], [7.912, 9.303, 5.87], [5.306, 8.81, 11.15], [6.317, 9.241, 9.915], [9.066, 6.73, 6.584], [8.504, 6.106, 10.667], [4.341, 6.862, 6.88], [4.889, 5.607, 5.975], [7.768, 1.932, 14.477], [9.337, 5.275, 5.902], [9.739, 3.698, 9.134], [6.117, 8.276, 12.375], [0.046, 7.358, 6.914], [2.503, 5.78, 9.981], [9.201, 4.689, 10.267], [7.828, 9.237, 7.504], [9.66, 9.347, 22.169], [2.116, 1.815, 19.032], [8.709, 3.247, 14.26], [0.273, 0.598, 21.89], [6.992, 7.597, 23.26], [5.84, 2.347, 23.699], [4.401, 2.345, 22.18], [3.032, 9.339, 23.642], [0.855, 2.561, 15.343], [0.588, 5.848, 23.705], [9.005, 9.254, 13.949], [5.841, 5.851, 23.699], [7.52, 1.104, 13.116], [4.133, 4.369, 17.852], [6.992, 4.098, 23.265], [3.031, 5.842, 23.653], [7.051, 9.258, 16.602], [0.274, 4.096, 21.893], [9.658, 2.348, 22.172], [2.93, 7.77, 19.554], [2.995, 0.596, 21.694], [5.521, 4.095, 21.884], [3.032, 2.338, 23.658], [4.475, 9.177, 20.035], [9.659, 5.848, 22.168], [4.432, 2.414, 20.068], [0.589, 2.345, 23.709], [9.102, 3.121, 17.372], [6.748, 7.455, 18.996], [7.189, 4.337, 18.831], [3.665, 7.684, 14.685], [5.724, 8.861, 18.112], [0.271, 6.516, 16.206], [10.16, 8.284, 17.239], [3.968, 6.201, 16.001], [5.522, 7.594, 21.874], [4.403, 5.844, 22.179], [2.998, 7.583, 21.694], [8.279, 2.351, 23.637], [9.766, 7.513, 19.133], [10.232, 0.409, 17.496], [5.213, 0.369, 18.284], [1.74, 7.593, 23.279], [1.739, 4.092, 23.285], [8.248, 4.097, 21.68], [9.784, 9.402, 19.954], [9.694, 7.42, 13.445], [8.248, 0.602, 21.68], [6.989, 0.598, 23.263], [1.16, 7.14, 19.157], [3.642, 0.578, 19.559], [8.28, 9.348, 23.63], [5.786, 5.642, 18.657], [9.719, 2.204, 19.947], [0.386, 0.543, 19.338], [2.996, 4.085, 21.701], [0.59, 9.345, 23.706], [4.405, 9.344, 22.171], [9.438, 5.836, 20.127], [1.741, 0.593, 23.281], [5.869, 6.092, 16.722], [0.276, 7.598, 21.885], [9.66, 4.15, 19.016], [5.841, 9.347, 23.693], [8.28, 5.851, 23.632], [2.058, 9.73, 19.35], [8.25, 7.595, 21.678], [0.998, 7.823, 14.502], [9.588, 5.767, 17.621], [5.519, 0.597, 21.878], [2.968, 3.883, 19.415], [8.938, 9.314, 15.993], [4.055, 5.864, 19.971], [6.551, 2.342, 15.439], [0.024, 3.64, 14.094], [9.878, 0.469, 12.463], [0.048, 8.484, 11.77], [2.451, 9.387, 12.981], [6.992, 1.997, 19.416], [6.189, 9.737, 14.11], [0.376, 2.867, 12.424], [4.383, 4.863, 14.542], [2.111, 5.944, 16.511], [7.792, 4.768, 15.967], [10.051, 1.913, 16.419], [4.199, 2.48, 15.459], [5.67, 2.007, 10.592], [1.125, 4.274, 18.994], [4.076, 7.75, 17.784]]}, "structure_after_r2SCAN": {"cell_angstrom": [10.5, 10.5, 29.0], "elements": "O O O O O Si Si O Si Si Si O Si Si O O O Si O Si Si O O Si Si Si O O O O O Si O O O O O O O O Si O O O Si O O O O O O O O Si O O O Si Si O Si Si Si O Si O Si O O O O O Hf O O O Hf O Hf O O O O O O O Hf O O O Hf Hf O O O O Hf O O O O O O Hf Hf O Hf O Hf O O Hf O O Hf Hf O O Hf O Hf O Hf O Hf O Hf O O Hf O Hf O O Hf O O O O O O O Hf Hf O O Ga Sr O O Sr Sr O O O Sr Ga Sr Sr O O", "tags": "10101100000011110010110100110001001100111010000101011100101101001011011021122222121211221221222121211111111222211122211221121112221212122121121111111111111111111", "positions_angstrom": [[2.546, 6.913, 12.421], [6.463, 9.793, 5.291], [9.249, 7.265, 15.233], [7.145, 3.904, 5.672], [8.691, 6.346, 12.23], [9.312, 0.812, 9.015], [5.062, 9.721, 6.129], [4.737, 3.018, 6.215], [2.286, 0.317, 6.208], [1.471, 7.931, 7.477], [6.609, 5.971, 8.564], [3.157, 4.156, 7.945], [3.405, 6.552, 11.078], [2.667, 8.038, 13.606], [1.135, 8.215, 9.069], [4.525, 5.477, 11.553], [5.326, 6.929, 8.19], [5.747, 4.28, 6.406], [4.106, 7.894, 10.51], [3.699, 2.698, 7.405], [10.424, 8.478, 10.115], [5.326, 3.122, 12.536], [3.79, 0.089, 5.572], [4.453, 4.408, 12.775], [8.681, 3.822, 6.24], [6.807, 9.943, 8.558], [9.845, 10.047, 9.887], [4.703, 10.355, 11.396], [4.597, 8.189, 6.019], [6.177, 4.528, 7.957], [0.676, 4.201, 8.584], [2.128, 2.866, 11.871], [8.748, 3.639, 7.859], [8.982, 10.395, 5.352], [10.746, 5.492, 14.294], [6.986, 5.995, 10.126], [1.889, 9.407, 6.92], [8.011, 6.479, 7.843], [9.724, 2.185, 9.783], [7.657, 0.784, 9.025], [2.182, 4.399, 9.203], [4.516, 2.015, 8.624], [2.864, 3.906, 12.871], [9.978, 0.842, 7.568], [9.97, 1.032, 5.952], [5.452, 10.163, 7.668], [8.366, 7.775, 5.529], [2.374, 3.251, 10.33], [2.732, 6.909, 7.225], [2.65, 1.35, 12.056], [0.962, 0.732, 5.344], [9.263, 0.927, 15.135], [4.464, 0.568, 13.967], [3.671, 0.227, 12.641], [9.45, 2.54, 5.593], [2.49, 1.681, 7.082], [9.26, 7.381, 9.883], [7.912, 9.303, 5.87], [5.335, 8.829, 11.069], [6.424, 9.15, 9.878], [9.066, 6.73, 6.584], [8.532, 6.141, 10.657], [4.341, 6.862, 6.88], [4.889, 5.607, 5.975], [8.127, 1.958, 14.377], [9.337, 5.275, 5.902], [9.742, 3.707, 9.133], [6.041, 8.269, 12.341], [0.046, 7.358, 6.914], [2.458, 5.824, 9.954], [9.215, 4.713, 10.26], [7.828, 9.237, 7.504], [10.317, 9.207, 21.842], [2.656, 1.664, 18.656], [9.009, 3.304, 14.122], [0.93, 0.457, 21.563], [7.648, 7.457, 22.933], [6.497, 2.207, 23.372], [5.057, 2.205, 21.853], [3.689, 9.199, 23.315], [1.275, 2.612, 15.094], [1.245, 5.708, 23.378], [9.22, 9.211, 13.792], [6.497, 5.71, 23.372], [7.777, 1.157, 13.03], [4.697, 4.267, 17.49], [7.649, 3.958, 22.938], [3.688, 5.702, 23.326], [7.565, 9.372, 16.478], [0.93, 3.955, 21.566], [10.314, 2.207, 21.845], [3.343, 7.671, 19.285], [3.652, 0.456, 21.367], [6.177, 3.955, 21.556], [3.688, 2.198, 23.331], [5.082, 9.071, 19.684], [10.316, 5.707, 21.841], [5.0, 2.288, 19.696], [1.245, 2.204, 23.382], [9.545, 2.983, 17.16], [7.369, 7.392, 18.661], [7.633, 4.337, 18.362], [3.951, 7.818, 14.566], [6.17, 8.755, 17.881], [0.736, 6.538, 16.067], [10.534, 8.224, 17.102], [4.374, 6.28, 15.765], [6.178, 7.453, 21.547], [5.06, 5.703, 21.852], [3.655, 7.443, 21.367], [8.936, 2.211, 23.31], [10.115, 7.419, 18.938], [10.746, 0.298, 17.17], [5.523, 0.239, 17.752], [2.397, 7.452, 22.952], [2.395, 3.952, 22.958], [8.905, 3.957, 21.353], [10.348, 9.29, 19.677], [9.972, 7.378, 13.337], [8.905, 0.461, 21.353], [7.646, 0.458, 22.936], [1.593, 7.074, 18.824], [4.17, 0.479, 19.226], [8.936, 9.208, 23.303], [6.262, 5.627, 18.326], [10.431, 2.082, 19.636], [0.939, 0.414, 19.039], [3.652, 3.945, 21.374], [1.246, 9.205, 23.379], [5.062, 9.204, 21.844], [10.041, 5.666, 19.83], [2.397, 0.453, 22.954], [6.312, 6.207, 16.406], [0.933, 7.458, 21.558], [10.298, 4.002, 18.768], [6.497, 9.207, 23.366], [8.937, 5.711, 23.305], [2.596, 9.593, 19.142], [8.907, 7.455, 21.351], [1.268, 7.957, 14.444], [10.103, 5.599, 17.357], [6.175, 0.457, 21.551], [3.586, 3.778, 19.115], [9.401, 9.318, 15.829], [4.6, 5.713, 19.653], [6.965, 2.296, 15.453], [0.33, 3.699, 13.942], [10.133, 0.466, 12.401], [0.253, 8.473, 11.683], [2.669, 9.48, 12.886], [7.361, 1.986, 18.004], [6.533, 9.735, 14.023], [0.573, 2.898, 12.285], [4.717, 4.975, 14.279], [2.554, 5.87, 16.25], [8.283, 4.932, 15.782], [10.564, 1.856, 16.186], [4.526, 2.575, 15.229], [5.826, 2.1, 10.471], [1.742, 4.158, 18.671], [4.512, 7.64, 17.548]]}, "run_times": ["melt and quench of 2 cells with the learned potential PET-MAD, 64 runs (161 atoms): 2,079 to 7,228 s each on 4 vCPUs (AMD EPYC, Intel Xeon).", "r²SCAN relaxation, 128 runs (161 atoms): 100 to 903 s each on 16 vCPUs (AMD EPYC, Intel Xeon).", "HSE06 single point, 4 runs (161 atoms): 386 to 603 s each on 16 vCPUs (AMD EPYC)."]}